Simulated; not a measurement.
{"formula": "Ba2Au3InGa4", "space_group": "P-4m2", "property": "Mössbauer parameters", "of": {"nucleus": "197Au"}, "method": {"name": "r²SCAN", "program": "dft", "known_error": "Those of linear gold(I) were 11 to 38% too small, and those of square-planar gold(III) up to 1.9 mm/s off, most of all where the measured one is near zero."}, "notes": ["Spin–orbit coupling is left out, which can move the gradients at and beside Au and In. In our tests it moved some heavy elements' by next to nothing, and Bi's in Bi₂Se₃ by over half.", "The line was fitted to shifts from −1.47 to +2.45 mm/s, so one outside that range may be further off."], "caution": "Some of these results are doubtful; see the notes after them.", "values": {"sites": {"Au1": {"isomer_shift_mm_per_s": null, "quadrupole_splitting_mm_per_s": -0.15}, "Au2": {"isomer_shift_mm_per_s": null, "quadrupole_splitting_mm_per_s": -0.33, "Vzz_1e21_V_per_m2": -2.8, "asymmetry": 0.78, "Vzz_axis": "along c (towards a neighbouring Ga)"}}}, "structure": {"cell": {"a": 4.596, "c": 11.066}, "sites": [["Ba", "2g", 0, 0.5, 0.2566], ["Au", "1a", 0, 0, 0], ["Au", "2g", 0, 0.5, 0.62], ["In", "1b", 0.5, 0.5, 0], ["Ga", "1c", 0.5, 0.5, 0.5], ["Ga", "1d", 0, 0, 0.5], ["Ga", "2g", 0, 0.5, 0.8595]], "relaxed_in": "r²SCAN", "starting_structure": "a calculated one from the Alexandria database"}, "ground_state": {"method": "r²SCAN", "program": "dft", "energy_above_hull_meV_per_atom": 16, "magnetic_order": "none"}, "notes_on_the_results": {"notes": ["The parameters are for atoms at rest. Velocities are for the γ ray of 77.3 keV. The splitting has the sign of eQVzz, for the ground level's tabulated quadrupole moment Q of +547 mb (Stone, IAEA, INDC(NDS)-0833, 2021). A site's number counts its element's sites in the structure's order.", "At Au1 the isomer shift comes out as +3.17 mm/s.", "At Au1, a coarser mesh of k-points changes the quadrupole splitting by 0.04 mm/s.", "So its gradient, in 10²¹ V/m², isn't given as a value: Vzz = −1.46 along c and η = 0.", "At Au2 the isomer shift comes out as +4.57 mm/s.", "At Au2, a coarser mesh of k-points changes the quadrupole splitting by 0.03 mm/s.", "By Löwdin's projections in the DFT code, Au1's d orbitals hold 9.63 electrons, and dxy + dx²−y² − (dxz + dyz)/2 − dz² is +0.01, with z along the axis of Vzz; Au2's d orbitals hold 9.56 electrons, and dxy + dx²−y² − (dxz + dyz)/2 − dz² is −0.02, with z along the axis of Vzz. These counts move charge from anions to cations, so they compare only between sites with like neighbours, and to about 0.03 electron. A positive imbalance makes Vzz more positive, but uneven p orbitals, which aren't counted, often outweigh it.", "The isomer shift is against a source in Pt, from the density at the nucleus by a straight line that is fitted to the measured shifts of 12 sites. It misses those by nearly a fifth of their range, so the shift isn't given as a value."]}, "run_times": {"this_property": ["r²SCAN single point with electric field gradients (10 atoms, 1,620 k-points): 89 s on 4 vCPUs (Intel Xeon).", "r²SCAN single point with electric field gradients on a coarser k-mesh as a check (10 atoms, 784 k-points): 1.9 min on 4 vCPUs (Intel Xeon).", "r²SCAN single point (10 atoms, 384 k-points): 54 s on 4 vCPUs (AMD EPYC).", "Together these used 17 vCPU-minutes."]}}